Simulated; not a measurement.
{"formula": "Cu2ZnSnSe2S2", "space_group": "Fmm2", "property": "Mössbauer parameters", "of": {"nucleus": "119Sn"}, "method": {"name": "r²SCAN", "program": "dft", "known_error": "In our tests its isomer shifts missed 27 measured ones by 0.12 mm/s on average, and its splittings were typically a quarter off, and too large for tin(II)."}, "notes": ["The parameters are for atoms at rest. Velocities are for the γ ray of 23.87 keV. The splitting has the sign of eQVzz, for the excited level's tabulated quadrupole moment Q of −132 mb (Stone, IAEA, INDC(NDS)-0833, 2021).", "The isomer shift is against CaSnO₃ or SnO₂, from the density at the nucleus by a straight line that is fitted to the measured shifts of 27 sites. How well it ranks similar crystals hasn't been tested.", "Spin–orbit coupling is left out, which can move the gradients at and beside Sn. In our tests it moved some heavy elements' by next to nothing, and Bi's in Bi₂Se₃ by over half.", "The remaining notes are on the crystal's structure and ground state.", "The ground state's two gaps alone don't show whether spin–orbit coupling has inverted the bands.", "r²SCAN puts Cu's and Ag's filled d levels too high, so such a compound's gap is typically 0.6 to 1.1 eV too narrow, and can close."], "structure": {"cell": {"a": 7.794, "b": 7.877, "c": 11.151}, "sites": [["Cu", "8b", 0.25, 0.25, 0], ["Zn", "4a", 0, 0, 0.2283], ["Sn", "4a", 0, 0, 0.7349], ["Se", "8c", 0, 0.2388, 0.3705], ["S", "8d", 0.2447, 0, 0.1036]], "relaxed_in": "r²SCAN", "starting_structure": "a calculated one from the Materials Project"}, "values": {"sites": {"Sn": {"isomer_shift_mm_per_s": 1.77, "quadrupole_splitting_mm_per_s": 0.22, "Vzz_1e21_V_per_m2": -2.66, "asymmetry": 0.08, "Vzz_axis": "along b"}}}, "ground_state": {"method": "r²SCAN", "program": "dft", "energy_above_hull_meV_per_atom": 21, "magnetic_order": "none"}, "notes_on_the_results": {"notes": ["By Löwdin's projections, Sn's valence shell holds 1.30 s and 1.98 p electrons, of which the p orbital along the axis of Vzz holds 0.69 electrons, and the two across it 0.64 each on average. These counts move charge from anions to cations, so they compare only between sites with like neighbours, and to about 0.03 electron. In our tests an imbalance of under 0.2 electron followed the gradient poorly. In a few test crystals an s electron was worth about +3.6 mm/s of shift, and a p electron −0.4."]}, "run_times": {"this_property": ["r²SCAN single point with electric field gradients (8 atoms, 245 k-points): 17 s on 4 vCPUs (AMD EPYC).", "r²SCAN single point (8 atoms, 245 k-points): 34 s on 4 vCPUs (AMD EPYC).", "Together these used 3.4 vCPU-minutes."]}}